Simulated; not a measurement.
{"formula": "K2CuTaSe4", "space_group": "Fddd", "property": "lattice thermal conductivity", "of": {"temperature_K": 300}, "method": {"name": "the phonons' Boltzmann equation with three-phonon, four-phonon and isotope scattering, and wave-like tunnelling between branches, on forces from r²SCAN+rVV10", "program": "The DFT code, phono3py 4.13 and FourPhonon 1.3, with our own scripts for the force constants", "known_error": "In our test of r²SCAN near 300 K on 7 crystals with such strongly damped phonons, it was typically a factor of 1.4 from the measured value, and mostly too low."}, "notes": ["The conductivity is a mean over directions, for the perfect lattice as it is at 0 K, whether or not that survives to this temperature.", "The force constants were fitted to the forces in 86 randomly displaced supercells, with Born charges found by perturbation theory with r²SCAN.", "The strongest bonds set the cubic forces' share, which says little of a loosely held atom.", "The carriers' medians are weighted by the heat that each mode carries, and that of the free path needn't be the product of the other two. These medians follow whichever modes still carry the heat, so more scattering can raise them.", "The carriers' speed along a direction is only its part that way, and the figures that name no direction are of the mean.", "Branches are counted from the lowest at each wavevector.", "The phonons' mesh has 540 wavevectors, and a listed mode's share of the heat is that of all its equivalent wavevectors together. The modes nearest Γ also stand for the longer waves that the mesh misses, so their shares, and those of the lowest frequencies, depend on the mesh. The four-phonon rates are sampled at random, so the lifetime and share of a mode that is scattered mostly that way can be far off.", "Tunnelling between branches is in the conductivity, and is left out of the shares of the heat and of the medians.", "Wavevectors q are in the reciprocal axes of the conventional cell.", "The values leave out spin–orbit coupling.", "The remaining notes are on the crystal's structure and ground state.", "r²SCAN+rVV10 puts Cu's and Ag's filled d levels too high, so such a compound's gap is typically 0.6 to 1.1 eV too narrow, and can close."], "caution": "Some of these results are doubtful; see the notes after them.", "values": {"conductivity_W_per_m_K": 0.64, "conductivity_by_axis_W_per_m_K": {"a": 1.1, "b": 0.5, "c": 0.34}, "isotopically_pure_conductivity_W_per_m_K": 0.64, "conductivity_in_100_nm_grains_W_per_m_K": 0.55, "conductivity_by_axis_within_one_100_nm_grain_W_per_m_K": {"a": 0.98, "b": 0.41, "c": 0.28}, "frequency_below_which_heat_is_carried_in_100_nm_grains_cm-1": {"50%": 34, "90%": 73}, "percent_of_heat_by_the_lowest_three_branches_in_100_nm_grains": 39, "lattice_thermal_diffusivity_mm2_per_s": 0.46, "isochoric_heat_capacity_MJ_per_m3_K": 1.39, "heat_carriers": {"median_free_path_nm": 7.7, "median_speed_km_per_s": 1.6, "median_lifetime_ps": 4.3, "percent_of_heat_capacity_that_carries_half_the_heat": 1.3}, "heat_carriers_along_the_best_direction": {"median_speed_km_per_s": 1.6, "median_lifetime_ps": 2.7, "percent_of_heat_capacity_that_carries_half_the_heat": 1.4}, "heat_carriers_along_the_worst_direction": {"median_speed_km_per_s": 1.1, "median_lifetime_ps": 14, "percent_of_heat_capacity_that_carries_half_the_heat": 0.12}, "frequency_below_which_heat_is_carried_cm-1": {"50%": 30, "90%": 72}, "percent_of_heat_by_frequency_cm-1": {"0 to 20": 27, "20 to 40": 36, "40 to 60": 17, "60 to 80": 12, "80 to 100": 2, "100 to 120": 2, "over 120": 4}, "percent_of_heat_by_branch": {"1": 15, "2": 17, "3": 12, "4": 14, "5": 5, "6": 3, "7 to 48": 33}, "modes_that_carry_the_most_heat": [{"branch": 3, "at": "q = (0, 1/5, 0)", "equivalent_wavevectors": 2, "frequency_cm-1": 13, "speed_km_per_s": 2.6, "lifetime_ps": 52, "percent_of_heat": 3.6}, {"branch": 4, "at": "q = (1/9, 0, 0)", "equivalent_wavevectors": 2, "frequency_cm-1": 26, "speed_km_per_s": 3.9, "lifetime_ps": 14, "percent_of_heat": 3.0}, {"branch": 4, "at": "q = (1/9, 1/5, 0)", "equivalent_wavevectors": 4, "frequency_cm-1": 28, "speed_km_per_s": 3.5, "lifetime_ps": 7.3, "percent_of_heat": 2.0}, {"branch": 4, "at": "q = (1/9, 1/5, 1/3)", "equivalent_wavevectors": 8, "frequency_cm-1": 29, "speed_km_per_s": 3.2, "lifetime_ps": 4.8, "percent_of_heat": 1.9}, {"branch": 3, "at": "q = (0, 0, 1/3)", "equivalent_wavevectors": 2, "frequency_cm-1": 13, "speed_km_per_s": 2.8, "lifetime_ps": 24, "percent_of_heat": 1.8}, {"branch": 2, "at": "q = (0, 1/5, 1/3)", "equivalent_wavevectors": 4, "frequency_cm-1": 11, "speed_km_per_s": 1.6, "lifetime_ps": 36, "percent_of_heat": 1.7}, {"branch": 3, "at": "q = (0, 1/5, 1/3)", "equivalent_wavevectors": 4, "frequency_cm-1": 16, "speed_km_per_s": 2.1, "lifetime_ps": 20, "percent_of_heat": 1.6}, {"branch": 4, "at": "q = (1/9, 0, 1/3)", "equivalent_wavevectors": 4, "frequency_cm-1": 27, "speed_km_per_s": 3.3, "lifetime_ps": 6.7, "percent_of_heat": 1.6}], "heat_capacity_weighted_anharmonic_linewidth_percent_of_frequency": 5.9, "that_linewidth_without_four_phonon_scattering_percent": 3.4, "cubic_forces_at_classical_thermal_displacements_percent_of_harmonic": 21, "four_phonon_percent_of_heat_carrying_phonons_scattering": 18, "tunnelling_percent_of_conductivity": 17}, "structure": {"origin_choice": 2, "cell": {"a": 5.704, "b": 13.408, "c": 23.821}, "sites": [["K", "16g", 0.125, 0.125, 0.445], ["Cu", "8a", 0.125, 0.125, 0.125], ["Ta", "8b", 0.125, 0.125, 0.625], ["Se", "32h", 0.1192, 0.271, 0.9328]], "relaxed_in": "r²SCAN+rVV10", "starting_structure": "a measured one from the Crystallography Open Database"}, "ground_state": {"method": "r²SCAN+rVV10", "program": "dft", "energy_above_hull_meV_per_atom": 0, "magnetic_order": "none"}, "notes_on_the_results": {"notes": ["The conductivity would be 20% higher without four-phonon scattering, and 1% higher in the relaxation-time approximation.", "Our own correction for the longest sound waves, which phono3py's mesh samples poorly, gives 9% of the conductivity.", "The grains' walls are taken to scatter every phonon. The conductivity in grains includes 0.11 W/(m K) of tunnelling, which was calculated again with the walls' scattering added to the modes' widths. The values by axis within one grain include tunnelling.", "Tunnelling isn't calculated again for the mean values without four-phonon scattering and with one isotope of each element, but is held at 0.11 W/(m K).", "By the fitted force constants, the lowest optical mode at Γ is 21 cm⁻¹, moving the atoms mostly along b, with 54% of its kinetic energy on Se, 29% on Ta and 13% on Cu; and the lowest mode of the waves that double the cell, at the zone-boundary point q = (0, 0, 1), is 11 cm⁻¹, with 51% of its kinetic energy on Se, 28% on Ta, 11% on Cu and 10% on K. Under 40 cm⁻¹ the fit can be off by tens of cm⁻¹, and can hide a weak instability. A mode can be low because its atoms are heavy, so these shares needn't show which atom is held most loosely.", "At 300 K its phonons are strongly damped. Heat then also shifts their frequencies, which is left out, and can change the value by a third or more.", "A separate calculation of its harmonic spectrum, by frozen waves, found no imaginary mode at its own wavevectors."]}, "run_times": {"this_property": ["Drawing of randomly displaced supercells: 2 s on 4 vCPUs (AMD EPYC).", "r²SCAN+rVV10 single point, 90 runs: from 14 s (48 atoms, 6 k-points) to 55 s (80 atoms, 8 k-points) on 16 vCPUs, summing to 43 min.", "r²SCAN DFPT permittivity and Born charges with their ground state (16 atoms, 40 k-points, further k-points of its own for the field's response): 21 s on 16 vCPUs (AMD EPYC).", "phono3py and FourPhonon, phonon Boltzmann transport with three-phonon scattering and randomly sampled four-phonon processes, after a fit of force constants to given forces (16 atoms, 540 three-phonon q-points): 5.6 min on 16 vCPUs (AMD EPYC).", "Together these used 13 vCPU-hours."]}}